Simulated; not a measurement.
{"formula": "CsPrS2", "space_group": "P6_3/mmc", "property": "dielectric response", "method": {"name": "r²SCAN perturbation theory for the field, and r²SCAN+rVV10 finite displacements for the vibrations, at 0 K", "program": "our DFT code", "known_error": "In our tests against measurements, in r²SCAN, electronic permittivities of main-group and closed-shell compounds were typically 4% too high (65 crystals), and static ones under 20 were 4% off (85, mostly measured at room temperature), but no tested crystal had 4f in the core without being an oxide."}, "notes": ["The indices and the reflectance, at normal incidence, hold well below the gap and above the vibrations, and the polarisability is by Clausius and Mossotti's relation. A single permittivity is a mean over directions, and the single index and the reflectance follow from the mean electronic permittivity. The principal indices are listed lowest first, and the birefringence is their spread.", "Tensors have x along a and y in the plane of a and b, and a Born tensor is that of the atom at its site's listed position, with a row for each direction of the field.", "The listed frequencies are harmonic, at Γ and transverse, with each degenerate set given once. Stability away from Γ wasn't calculated.", "The remaining notes are on the crystal's structure and ground state.", "Pr is calculated as trivalent, with its 4f electrons held in the core, so their moment and levels are left out. Its PAW file is pslibrary's, regenerated with an added f projector that was set by agreement with VASP.", "The gap in r²SCAN+rVV10 is usually too narrow, but the 4f levels that are left out, above all Pr's and Tb's, can really lie inside a wide gap, and make the real one narrower still."], "structure": {"cell": {"a": 4.24, "c": 16.103}, "sites": [["Cs", "2c", "1/3", "2/3", 0.25], ["Pr", "2a", 0, 0, 0], ["S", "4f", "1/3", "2/3", 0.5953]], "relaxed_in": "r²SCAN+rVV10", "starting_structure": "a calculated one from the Materials Project"}, "values": {"static_permittivity": 12.2, "electronic_permittivity": 4.66, "ionic_permittivity": 7.52, "refractive_index": 2.16, "principal_refractive_indices": [2.045, 2.214, 2.214], "birefringence": 0.169, "reflectance_below_the_gap": 0.135, "electronic_polarisability_Å3_per_formula_unit": 16.4, "static_permittivity_tensor": [[14.0, 0, 0], [0, 14.0, 0], [0, 0, 8.64]], "electronic_permittivity_tensor": [[4.9, 0, 0], [0, 4.9, 0], [0, 0, 4.18]], "born_charges_e": [{"site": "Cs", "mean": 1.37, "tensor": [[1.05, 0, 0], [0, 1.05, 0], [0, 0, 2.03]]}, {"site": "Pr", "mean": 3.73, "tensor": [[4.5, 0, 0], [0, 4.5, 0], [0, 0, 2.21]]}, {"site": "S", "mean": -2.55, "tensor": [[-2.77, 0, 0], [0, -2.77, 0], [0, 0, -2.12]]}], "infrared_active_frequencies_cm-1": [62, 105, 166, 223], "permittivity_that_each_adds": [0.0, 0.74, 6.03, 0.74], "other_optical_frequencies_cm-1": [39, 49, 75, 87, 164, 204, 205, 260, 264, 278], "highest_polar_longitudinal_frequency_cm-1": 281}, "ground_state": {"method": "r²SCAN+rVV10", "program": "our DFT code", "energy_above_hull_meV_per_atom": 0, "magnetic_order_without_4f_moments": "none"}, "notes_on_the_results": {"notes": ["Of the 7.52 that the ions add to the mean permittivity, 6.03 comes from the vibration at 166 cm⁻¹ (kinetic energy 76% S and 23% Pr), 0.74 from that at 223 cm⁻¹ (66% S and 34% Pr) and 0.74 from that at 105 cm⁻¹ (61% Cs, 24% Pr and 15% S). The polar vibrations' mean frequency, weighted by what each adds and taken over inverse squares, is 158 cm⁻¹.", "The lowest optical vibration's kinetic energy is 76% Pr and 24% S, and the highest one's 76% S and 24% Pr.", "The structure's symmetry forbids piezoelectricity."]}, "run_times": {"this_property": ["Our DFT code, r²SCAN+rVV10 finite-difference Γ-point phonons with their ground state (8 atoms, 98 k-points): 2.3 min on 16 vCPUs (Intel Xeon).", "Our DFT code, r²SCAN DFPT permittivity and Born charges with their ground state (8 atoms, 98 k-points, 128-point k-mesh for the field's response in a reduced basis, 288-point k-mesh for the sum of the electric susceptibility): 50 s on 16 vCPUs (Intel Xeon).", "Together these used 50 vCPU-minutes."]}}